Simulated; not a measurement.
{"formula": "C2H6N8O4", "space_group": "P-1", "property": "Bader charges", "method": {"name": "r²SCAN+rVV10, with Bader's analysis of the density", "program": "our DFT code", "known_error": "In our tests on over 100 crystals, our DFT code's and VASP's mean charges of an element differed by 0.01 e in the median, and by about 0.3 e at most, in perchlorates, where our DFT code's match a calculation with all the electrons."}, "notes": ["Sites are numbered by element in the order of the structure's list, and are given only where an element's atoms differ by 0.05 e or more.", "A Bader charge is not an oxidation state: in a salt it's usually smaller, and in an alloy it also counts how the atoms share the space.", "Our own script averages the atoms' charges, and gives any maximum of the density on a bond between two like atoms of a non-metal or metalloid to those atoms.", "The remaining notes are on the crystal's structure and ground state.", "In a crystal of molecules, the gap in r²SCAN+rVV10 was typically 35 to 45% narrower than by G₀W₀ in our tests."], "values": {"mean_charges_e": {"C": 0.99, "H": 0.33, "O": -0.51, "N": -0.24}, "charges_of_unlike_sites_e": {"C1": 1.69, "C2": 0.28, "H1": 0.57, "H2": 0.51, "H3": 0.12, "H4": 0.51, "H5": 0.12, "H6": 0.13, "O1": -0.58, "O2": -0.47, "O3": -0.54, "O4": -0.45, "N1": -0.82, "N2": -0.62, "N3": 0.01, "N4": -0.3, "N5": -1.34, "N6": 0.65, "N7": -0.16, "N8": 0.68}, "mean_basin_volumes_Å3": {"C": 7.2, "H": 4.0, "O": 15.4, "N": 11.1}}, "structure": {"cell": {"a": 6.451, "b": 7.192, "c": 9.619, "alpha": 110.96, "beta": 95.98, "gamma": 105.98}, "sites": [["C", "2i", 0.067, 0.4278, 0.2891], ["C", "2i", 0.2986, 0.8305, 0.0683], ["H", "2i", 0.0805, 0.1501, 0.3288], ["H", "2i", 0.2004, 0.7397, 0.4169], ["H", "2i", 0.2083, 0.7581, 0.1355], ["H", "2i", 0.2709, 0.5804, 0.5029], ["H", "2i", 0.3561, 1.0019, 0.1239], ["H", "2i", 0.4355, 0.7715, 0.046], ["O", "2i", 0.1706, -0.0004, 0.4152], ["O", "2i", 0.3797, 0.0669, 0.6314], ["O", "2i", 0.4515, 0.6601, 0.713], ["O", "2i", 0.4904, 0.4526, 0.8237], ["N", "2i", 0.0219, 0.2204, 0.2634], ["N", "2i", 0.0434, 0.5637, 0.8332], ["N", "2i", 0.1164, 0.9011, 0.8719], ["N", "2i", 0.1491, 0.7664, 0.9232], ["N", "2i", 0.1957, 0.5945, 0.411], ["N", "2i", 0.2873, 0.1265, 0.5469], ["N", "2i", 0.2968, 0.3263, 0.574], ["N", "2i", 0.4223, 0.4814, 0.7135]], "relaxed_in": "r²SCAN+rVV10", "starting_structure": "a measured one from the Crystallography Open Database"}, "ground_state": {"method": "r²SCAN+rVV10", "program": "our DFT code", "energy_above_hull_meV_per_atom": 570, "magnetic_order": "none"}, "notes_on_the_results": {"notes": ["The basins leave out 3% of the cell, where the density is under 0.001 electrons per bohr³.", "The remaining notes are on the crystal's structure and ground state.", "Its volume ends 5% smaller than in the measured structure from which it began. The calculation leaves out thermal and zero-point expansion.", "Another structure of this formula, in space group C2/m, made of separate C₂O₂N₈ and H₃O groups, lies 130 meV per atom below the crystal."]}, "run_times": {"this_property": ["Our DFT code, r²SCAN+rVV10 single point with Bader charges (40 atoms, 120 k-points): 29 s on 16 vCPUs (Intel Xeon)."]}}